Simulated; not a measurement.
{"formula": "Zr2Ni", "space_group": "I4/mcm", "property": "relaxed structure and ground state", "method": {"name": "PBEsol", "program": "VASP 6.6.1", "in_general": "The crystal is relaxed with density functional theory in VASP, a plane-wave PAW code, using PBEsol, a GGA functional, with spin. DFT starts from a learned potential's guess (PET-MAD or PET-OMat) where that lies near the starting structure, and from the starting structure too where the guess goes far. A few collinear magnetic orders are tried wherever a moment survives, and the relaxation keeps the starting symmetry unless such an order lowers it. All this is at 0 K, for perfectly ordered crystals, without zero-point energy, spin–orbit coupling, a Hubbard U or long-range dispersion forces. VASP gives the energies, forces and stresses, and our own optimiser moves the atoms and the cell, with the stress corrected for the finite cutoff."}, "values": {"volume_Å3_per_atom": 17.7, "density_g_per_cm3": 7.54, "formation_energy_eV_per_atom": -0.352, "band_gap_eV": 0.0, "magnetic_order": "none"}, "structure": {"cell": {"a": 6.43, "c": 5.138}, "sites": [["Zr", "8h", 0.1628, 0.6628, 0], ["Ni", "4a", 0, 0, 0.25]], "relaxed_in": "PBEsol", "starting_structure": "a measured one from the Crystallography Open Database", "before_relaxation": {"space_group": "I4/mcm", "cell": {"a": 6.487, "c": 5.266}, "sites": [["Zr", "8h", 0.1641, 0.6641, 0], ["Ni", "4a", 0, 0, 0.25]]}}, "measured": ["Measured at an unlisted temperature: a = 6.487 Å and c = 5.266 Å (Zeitschrift für Physikalische Chemie (Frankfurt Am Main) 163, 219, 1989; COD 1539772). The relaxed volume is 4.1% smaller. In the measured cell, the relaxed fractional coordinates put every atom within 0.02 Å of its measured place."], "notes_on_the_results": {"notes": ["Relaxed Zr₂Ni: space group I4/mcm, 6 atoms in the primitive cell, 17.70 Å³ per atom, 7.54 g/cm³", "Neighbours: Zr has 4 Ni at 2.73 Å and 11 Zr at 2.96 to 3.41 Å. Ni has 2 Ni at 2.57 Å and 8 Zr at 2.73 Å.", "Formation energy: −0.352 eV per atom, from hcp Zr (space group P6_3/mmc) and ferromagnetic fcc Ni (space group Fm-3m).", "Magnetism: no moments. No lower state came from starting with parallel or opposed spins.", "Band gap (PBEsol): none, so it is a metal. The density of states at the Fermi level, averaged over about 0.1 eV, is 1.04 per eV per atom."]}, "run_times": {"this_calculation": ["VASP, PBEsol single point, 9 runs: from 27 s (6 atoms, 6×6×6 k-mesh, light settings) to 3.4 min (12 atoms, 108 k-points, spin-polarised, light settings) on 16 vCPUs, summing to 11 min.", "The learned potential PET-OMat, finite-difference Hessian to precondition DFT's relaxation (6 atoms): 9 s on 4 vCPUs (AMD EPYC).", "VASP, PBEsol relaxation (6 atoms, 192 k-points, 4 steps): 2.0 min on 16 vCPUs (AMD EPYC).", "VASP, PBEsol single point with band energies (6 atoms, 8×8×8 k-mesh, bands at 106 k-points): 71 s on 16 vCPUs (Intel Xeon).", "Together these used 3.8 vCPU-hours."]}}